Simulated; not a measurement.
{"formula": "Sr2Pt3ZnSn4", "space_group": "P-4m2", "property": "orbital make-up of the electronic states", "method": {"name": "r²SCAN, with Löwdin's projections of the states", "program": "our DFT code", "known_error": "In our tests on 61 crystals, our DFT code and VASP agreed within 0.05 eV on a centre and 1 point on a share nine times in ten, but another choice of orbitals often changes a share by 10 to 60% of itself, and typically moves a centre by 0.1 eV, or by 0.3 for an early metal's d and 0.7 for a metal's p."}, "notes": ["Our DFT code projects the states on free atoms' orbitals, made orthogonal by Löwdin's method, and our own script averages over energy, so counts and shares are approximate.", "A shell's centre is the mean energy of the middle 80% of its filled states, over all its element's atoms, and its marks are the means around their 10% and 90% points. Its count includes its share of the bonds, so a formally empty shell has one too.", "In our tests against measurement (in arXiv:1505.05245 and arXiv:2007.11150), r²SCAN put the d states of Zn and Cd 1.6 to 3.2 eV too high.", "Energies are from the Fermi level, and states are counted down to −12 eV, or −17 for Zn 3d, Sn 5s and Sn 5p. A shell may have gaps between its marks, so its centre is a mean and needn't be a level. Weight in a distant band can pull a mark far out, and the centre too.", "Densities of states are of both spins, and are converged to about 5%, except beside narrow peaks and in dips. Those at the Fermi level are averaged over about 0.1 eV, so beside a steep edge they take in its tail.", "The rest of the states lies in shells that aren't named, such as most elements' outer s, or in no orbital, as between the atoms. Most metals' empty p shells aren't projected on, so their neighbours' counts and shares take in part of that weight.", "The empty d shell of Sr is projected on for the shares, and not for the counts.", "The d shell of Sr is wide enough to take in part of the neighbours' states, so its weight at the Fermi level can be too high.", "These states are calculated without spin–orbit coupling, which would split Pt 5d and Sn 5p."], "values": {"filled_shells": {"Pt 5d": {"electrons_per_atom": 9.2, "centre_eV": -3.42, "lower_mark_eV": -4.9, "upper_mark_eV": -1.8}, "Zn 3d": {"electrons_per_atom": 10.0, "centre_eV": -7.58, "lower_mark_eV": -8.0, "upper_mark_eV": -7.3}, "Sn 5s": {"electrons_per_atom": 1.5, "centre_eV": -7.7, "lower_mark_eV": -9.8, "upper_mark_eV": -2.2}, "Sn 5p": {"electrons_per_atom": 3.1, "centre_eV": -3.09, "lower_mark_eV": -6.3, "upper_mark_eV": -0.5}}, "states_at_the_fermi_level_per_eV_per_atom": 0.39, "mean_states_per_eV_per_atom_in_ranges_from_the_fermi_level": {"−1.5 to 0 eV": 0.49, "−0.3 to 0 eV": 0.42, "0 to 0.3 eV": 0.37, "0 to 1.5 eV": 0.33}, "shares_at_the_fermi_level_percent": {"Sn 5p": 46, "Sr 4d": 20, "Pt 5d": 19, "Sn 5s": 4, "the rest": 10}, "states_at_the_fermi_level_per_eV_per_atom_of_its_element": {"Sr 4d": 0.4, "Pt 5d": 0.25, "Zn 3d": 0.012, "Sn 5s": 0.041, "Sn 5p": 0.45}}, "structure": {"cell": {"a": 4.609, "c": 10.954}, "sites": [["Sr", "2g", 0, 0.5, 0.2453], ["Pt", "1a", 0, 0, 0], ["Pt", "2g", 0, 0.5, 0.6264], ["Zn", "1b", 0.5, 0.5, 0], ["Sn", "1c", 0.5, 0.5, 0.5], ["Sn", "1d", 0, 0, 0.5], ["Sn", "2g", 0, 0.5, 0.8689]], "relaxed_in": "r²SCAN", "starting_structure": "a calculated one from the Alexandria database"}, "ground_state": {"method": "r²SCAN", "program": "our DFT code", "energy_above_hull_meV_per_atom": 23, "magnetic_order": "none"}, "notes_on_the_results": {"notes": ["Within 1.5 eV of the Fermi level the density of states, per eV and atom and averaged over about 0.1 eV, is highest (0.56) at −0.55 eV. Within 1.5 eV of the Fermi level it is lowest (0.25) at the upper end of that range."]}, "run_times": {"this_property": ["Our DFT code, r²SCAN single point with density of states, 2 runs (10 atoms, 256 k-points, 1,176-point k-mesh for the density of states): 34 to 43 s each on 16 vCPUs (AMD EPYC).", "Of these, the runs added for the analysis of the shells (methods run: r²SCAN) used 11 vCPU-minutes.", "Of these, the runs added for the analysis of the Fermi level (methods run: r²SCAN) used 9.1 vCPU-minutes.", "A calculation may also rest on runs that weren't added for it."]}}